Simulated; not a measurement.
{"fragment": "Rh(cyclo[CH2CHCHCHCHCH])(MeCp)", "formula": "RhC12H14", "abbreviations": {"MeCp": "methylcyclopentadienyl, C6H7"}, "face": "Rh(100)", "about": "Part of a network of reactions for the thermal atomic layer deposition of Rh on itself. The slab was cut from the crystal at rev-vdW-DF2's lattice (a = 3.811 Å), and is 7.6 Å thick, with its lowest 60% of atoms held. In rev-vdW-DF2 its surface energy is 14% above that of the lowest face that was tried, (111). In rev-vdW-DF2's tests of this slab with Cl, CO and an adatom, a finer k-mesh than the energies' moved an energy of adsorption by up to 0.01 eV (0.6%), a wider cell (where the site was the same) by 0.007 eV (0.4%), and more held layers by 0.02 eV (1.1%), where the percentages are of those energies' mean size.", "method": "Plane-wave PAW DFT. rev-vdW-DF2 made the structures and vibrations, from starts that learned potentials proposed, and r²SCAN+rVV10, optB88-vdW and RPBE are single points on those structures. optB88-vdW is close kin to rev-vdW-DF2, so their agreement shows little, and RPBE has no dispersion, so it binds large fragments too weakly. A star marks what is adsorbed. Each fragment is alone in its cell on a clean face, where a film that grows is crowded and rough. Energies are electronic, with no zero-point energy unless they say so. The slab is Rh125, with its lowest 75 atoms held, in a cell of 1.82 nm² by 25 Å, with a dipole correction. Its k-mesh is 2×2 shifted for structures and 3×3 shifted for energies, which are extrapolated from a Gaussian smearing of 0.2 eV. Each energy had a search for lower electronic states. rev-vdW-DF2's also tested for a magnet, and the other methods have spin only where it found one. Free molecules and solids were relaxed in rev-vdW-DF2 too, in cells and meshes of their own, and each method has one cutoff for them and the slab. Atoms count as bonded within 1.22 times the sum of their covalent radii plus 0.1 Å, and hollows of different stacking aren't told apart. Wavenumbers are with the slab held still, so by the reduced mass the stretch of a bond to one of its atoms is too low, by up to about half where that atom is much the lighter.", "search": "The learned potential PET-MAD relaxed 112 starts, which were made by docking it at random sites. It then tried 96 changes to the lowest. Another learned potential relaxed 144 more starts. DFT relaxed 5 of the proposed structures.", "known_errors": ["Against 9 binding energies of H, O and small molecules on Ru, Rh and Ir, derived from measurements, the mean absolute error was 0.33 eV (29% of the mean size) in rev-vdW-DF2, 0.49 (43%) in r²SCAN+rVV10, 0.33 (29%) in optB88-vdW and 0.29 (25%) in RPBE. In rev-vdW-DF2, all of them were too strong. RPBE's error is mostly that of NH₃ and two alkanes, which it binds too weakly or not at all. In rev-vdW-DF2, 7 differences between them of over 0.2 eV (0.61 on average) were 25% off, and 100% had the right sign. So rev-vdW-DF2 missed our pass mark (0.2 eV and 25%, with differences under 50% off and 85% right in sign). Trends between faces are barely tested. No measured case had a halogen, a precursor or a large ligand, or was on Mo or a compound.", "In all 26 whole reactions that were checked against tabulated enthalpies (of metal halides, carbonyls and RuO₄), all four methods put the way from the gaseous precursor to the film too far uphill, by a mean 1.6 to 1.9 eV a molecule (47% to 57% of the mean size). Their spread doesn't show this error, and how it's shared among the steps is unknown.", "A random 75 early fragments were searched again, about three times as hard and from another seed. In rev-vdW-DF2 that found a state over 0.1 eV lower (3% of a mean formation energy) in 6 of them, by at most 0.8 eV. The larger ones among them had had about 50 to 65 starts on PET-MAD, where later ones have 112."], "first_starts_that_became_something_else_on_PET-MAD": {"Rh(cyclo[C(CH3)CHCCHCH])(cyclo[CH2CHCHCHCHCH])* + H*": 3, "Rh(cyclo[CCHCH2CHCHCH])(MeCp)* + H*": 3, "RhH(cyclo[C(CH3)CHCCHCH])(cyclo[CH2CHCHCHCHCH])*": 2, "Rh(C6H6)(MeCp)* + H*": 1, "others": 3}, "formation_energy_eV": {"reaction": "Rh(solid) + 12 CH4(g) → Rh(cyclo[CH2CHCHCHCHCH])(MeCp)* + 17 H2(g)", "rev-vdW-DF2": 8.81, "r²SCAN+rVV10": 9.72, "optB88-vdW": 8.89, "RPBE": 13.37, "range": "4.56 eV, 45% of their mean size (0.91 eV without RPBE)", "signs": "agree"}, "in_rev-vdW-DF2": {"bonded": "Rh to 4 Rh; C to 1 Rh (×8)", "bonds_to_the_slab_Å": {"Rh1–Rh(s)": [2.5, 2.57, 2.6, 2.7], "C6–Rh(s)": [2.15], "C7–Rh(s)": [2.34], "C9–Rh(s)": [2.2], "C11–Rh(s)": [2.13], "C13–Rh(s)": [2.11], "C15–Rh(s)": [2.21], "C17–Rh(s)": [2.11], "C19–Rh(s)": [2.17]}, "own_bonds_Å": {"C2–C6": 1.51, "C6–C7": 1.46, "C7–C9": 1.44, "C9–C11": 1.47, "C6–C13": 1.5, "C11–C13": 1.49, "C15–C17": 1.47, "C17–C19": 1.47, "C19–C21": 1.53, "Rh1–C24": 2.14, "C21–C24": 1.52, "Rh1–C26": 2.17, "C15–C26": 1.46, "C24–C26": 1.42}, "bader_charge_e": -0.29, "bader_charges_e": {"Rh1": 0.13, "C2": 0.03, "C6": -0.06, "C7": -0.11, "C9": -0.09, "C11": -0.09, "C13": -0.11, "C15": -0.07, "C17": -0.1, "C19": -0.09, "C21": 0.04, "C24": -0.08, "C26": -0.08}, "work_function_eV": {"clean": 5.37, "with_it": 4.34}, "d_band_centre_of_the_bonded_atoms_when_clean_eV": -1.69, "largest_move_of_a_slab_atom_Å": 0.26, "wavenumbers_cm-1": "62 94 99 108 114 123 135 151 158 188 210 215 274 315 319 349 366 372 403 471 511 527 556 566 582 640 717 740 752 761 793 801 809 816 853 860 863 883 889 912 921 939 965 986 990 1010 1017 1075 1083 1091 1133 1155 1171 1197 1235 1260 1275 1301 1318 1332 1336 1345 1354 1387 1415 1419 1437 2599 2839 2886 2914 2916 2939 2941 3001 3004 3006 3023 3029 3078 3095", "poses_and_their_eV_above_it_on_the_structures_mesh": [["Rh to 4 Rh; C to 1 Rh (×8)", 0.0], ["Rh to 4 Rh; C to 1 Rh (×7); C to 2 Rh", 0.0], ["Rh to 4 Rh; C to 1 Rh (×10)", 0.1], ["Rh to 4 Rh; C to 1 Rh (×9)", 0.14], ["Rh to 4 Rh; C to 1 Rh (×7)", 0.34]], "structure_Å": "Rh1 0.00 0.00 1.76; C2 -0.25 -3.87 2.92; H3 -0.44 -3.63 3.99; H4 -0.08 -4.95 2.84; H5 0.68 -3.35 2.62; C6 -1.42 -3.41 2.08; C7 -2.69 -4.13 2.11; H8 -2.77 -5.15 2.48; C9 -3.79 -3.19 2.10; H10 -4.77 -3.40 2.53; C11 -3.25 -1.83 2.02; H12 -3.72 -1.01 2.57; C13 -1.76 -1.95 2.01; H14 -1.23 -1.30 2.78; C15 1.79 2.41 2.19; H16 2.87 2.50 2.33; C17 1.08 3.69 2.02; H18 1.64 4.59 2.34; C19 -0.38 3.75 2.15; H20 -0.72 4.76 2.44; C21 -1.05 2.68 3.02; H22 -1.26 3.16 4.00; H23 -2.04 2.40 2.63; C24 -0.22 1.44 3.33; H25 -0.55 0.89 4.21; C26 1.15 1.37 2.98; H27 1.82 0.68 3.52; Rh(s) 1.54 -1.38 0.03; Rh(s) 1.60 1.38 0.24; Rh(s) -1.22 -1.46 0.03; Rh(s) -1.21 1.30 0.00; Rh(s) -1.17 -4.09 0.06; Rh(s) -3.90 -4.10 0.10; Rh(s) -3.87 -1.40 0.03; Rh(s) 1.51 4.02 -0.02; Rh(s) -1.13 3.95 0.12"}, "run_times": ["a search for a fragment's poses with the learned potential PET-MAD (152 atoms): 1,945 s on 16 vCPUs (AMD EPYC).", "relaxations with a learned potential, and not DFT (152 atoms): 47 s on one shared H100.", "rev-vdW-DF2 relaxation of a slab, 6 runs (125 to 152 atoms): 209 to 1,065 s each on 16 vCPUs (AMD EPYC, Intel Xeon).", "a run of the DFT code that needed more memory, 3 runs (125 to 152 atoms): 298 to 912 s each on 16 vCPUs (AMD EPYC, Intel Xeon).", "rev-vdW-DF2 single point on a slab, with a search for lower electronic states, 3 runs (125 to 152 atoms): 606 to 1,073 s each on 32 vCPUs (AMD EPYC, Intel Xeon).", "r²SCAN+rVV10 single point on a slab, with a search for lower electronic states, 2 runs (125 to 152 atoms): 561 to 1,236 s each on 16 vCPUs (Intel Xeon).", "optB88-vdW single point on a slab, with a search for lower electronic states, 2 runs (125 to 152 atoms): 151 to 459 s each on 16 vCPUs (AMD EPYC, Intel Xeon).", "RPBE single point on a slab, with a search for lower electronic states, 2 runs (125 to 152 atoms): 170 to 285 s each on 16 vCPUs (AMD EPYC, Intel Xeon).", "rev-vdW-DF2 single point on a slab, with a search for lower electronic states (125 atoms): 210 s on 16 vCPUs (Intel Xeon).", "rev-vdW-DF2 force constants of an adsorbate by finite differences in the DFT code, 5 runs (152 atoms): 1,114 to 2,653 s each on 16 vCPUs (AMD EPYC, Intel Xeon)."]}